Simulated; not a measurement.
{"formula": "Sc2PTe", "space_group": "R-3m", "property": "electric field gradients and quadrupole couplings", "method": {"name": "r²SCAN", "program": "dft", "known_error": "In our tests on 74 crystals, 83 quadrupole couplings of various elements lay typically 10% from the measured ones, and within 25% four times in five, though small ones can be far off."}, "notes": ["The gradients are for atoms at rest. Vzz is the tensor's principal value of largest size. A coupling is the size of eQVzz/h, for the isotope's tabulated quadrupole moment Q (Stone, IAEA, INDC(NDS)-0833, 2021).", "Spin–orbit coupling is left out, which can move the gradients at and beside Te. In our tests it moved some heavy elements' by next to nothing, and Bi's in Bi₂Se₃ by over half."], "caution": "Some of these results are doubtful; see the notes after them.", "values": {"sites": {"Sc": {"Vzz_1e21_V_per_m2": 0.23, "asymmetry": 0.0, "Vzz_axis": "along c", "isotope": "45Sc", "quadrupole_coupling_size_MHz": 1.22, "highest_NQR_line_MHz": 0.261}, "P": {"Vzz_1e21_V_per_m2": 0.06, "asymmetry": 0.0}, "Te": {"Vzz_1e21_V_per_m2": 5.64, "asymmetry": 0.0}}}, "structure": {"cell": {"a": 3.902, "c": 19.936}, "sites": [["Sc", "6c", 0, 0, 0.2646], ["P", "3a", 0, 0, 0], ["Te", "3b", 0, 0, 0.5]], "relaxed_in": "r²SCAN", "starting_structure": "a calculated one from the Alexandria database"}, "ground_state": {"method": "r²SCAN", "program": "dft", "energy_above_hull_meV_per_atom": 36, "magnetic_order": "none"}, "notes_on_the_results": {"notes": ["At P and Te, a coarser mesh of k-points may change the gradient by up to a quarter, or by 0.04 × 10²¹ V/m² where it is small.", "The remaining notes are on the crystal's structure and ground state.", "The crystal lies 36 meV per atom above another structure of this formula, one built by analogy with a form of Sc₂CTe, in space group P6_3/mmc."]}, "run_times": {"this_property": ["r²SCAN single point with electric field gradients, 2 runs (4 atoms): 8 s (5,324 k-points) and 15 s (13,500 k-points) on 16 vCPUs (AMD EPYC)."]}}